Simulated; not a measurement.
{"material": "amorphous B₂Ba₂O₅ on GaN", "family": "amorphous insulators on GaN and silicon carbide", "design": {"channel": "GaN", "host": "Ba", "guest": "B", "share": 0.5, "nitrogen": 0}, "what": "band alignment of amorphous B₂Ba₂O₅ on GaN(0001)", "method": "The line-up is the mean of 10 stacks in r²SCAN, and the insulator's edges are the median of 6 vibrating cells in dielectric-dependent PBE0. All were quenched with the learned potential PET-MAD. The channel's edges are HSE06's, with spin–orbit coupling. The code is our DFT code, but for the channel's lattice and spin–orbit shift and the permittivity, which are VASP's. The interfaces are abrupt, with no interlayer. A stack has a gap if r²SCAN gives it over 0.3 eV at its one k-point. The others are averaged in, and the barriers are unsound if they are the majority. The optical permittivity is from r²SCAN in VASP.", "check_against_measurements": {"summary": "Barriers for holes were compared with 18 photoemission values from three groups, mostly of simple oxides on GaN. A change of insulator within one group's values was 0.63 eV off, against 1.03 eV for predicting no change, but among the metal oxides alone it was hardly better than predicting no change. Barriers for electrons failed the same check (1.6 eV off, no better than no change), and oxynitrides, the interface's own dipole and the other properties are unchecked.", "properties": {"barrier for holes": {"bar": "missed, with an error in a change of 0.63 eV, where 0.5 was allowed and predicting no change gives 1.03", "least_change_taken_as_resolved": "0.65 eV"}}, "failed": {"barrier for electrons": "an error in a change of 1.63 eV, against a bar of 0.50 and 1.60 for predicting no change"}}, "known_limit": "Against 12 measured cases on GaN and SiC, ten of this method's conduction edges were within about 0.8 eV, as often high as low. MgO's was about 3 eV too low, and that of an oxide of Al and Ti 1.5 eV too high. So a change in the barrier for electrons between insulators was no better than predicting none.", "caveats": ["By our own rule, a cell is partly crystallised if its cations' strongest Bragg peak is over half a perfect crystal's. Glassy ones have 0.15 to 0.4 of it, and some lie between.", "The hybrid's gaps of these glasses can miss those of real films by about 2 eV either way. Silica's is 9.9 eV against a measured 8.9 (Afanas'ev and Stesmans, 2000), and MgO's barriers on GaN are 2.3 eV for holes and 0.1 for electrons, against a measured 1.2 and 2.8 (Supardan and colleagues, 2019)."], "percent_of_stacks_with_a_gap": 90.0, "channel_gap_ev": 3.154, "values": {"electron_barrier_ev": 2.083, "hole_barrier_ev": 0.717, "insulator_gap_ev": 5.953, "density_g_cm3": 4.047, "optical_permittivity": 2.71}, "standard_errors_of_sampling": {"electron_barrier_ev": 0.22, "hole_barrier_ev": 0.238, "insulator_gap_ev": 0.137, "density_g_cm3": 0.062, "optical_permittivity": 0.034}, "partly_crystallised_but_counted_with_the_rest": {"stacks": "0 of 10", "cells_of_the_glass": "0 of 6"}, "definitions": "The barrier for holes is the channel's valence edge less the insulator's, and that for electrons is the insulator's conduction edge less the channel's. By our own rule, the glass's valence edge passes over one filled level for every 20 anions, which in oxides usually puts it 0.2 to 0.7 eV under the highest, and with nitrogen can put it further. Its conduction edge passes over up to as many empty levels that are spread over fewer than ten atoms.", "run_times": ["r²SCAN and HSE06 on the channel's crystal in our DFT code (4 atoms): 11 s on 16 vCPUs (Intel Xeon).", "melt, quench and vibrations of the glass with PET-MAD, 6 runs (108 atoms): 2,261 to 2,433 s each on 4 vCPUs (AMD EPYC).", "r²SCAN relaxation of the glass in our DFT code, 6 runs (108 atoms): 517 to 604 s each on 16 vCPUs (AMD EPYC).", "levels of the glass in our DFT code, once with HSE06 and twice with dielectric-dependent PBE0, 6 runs (108 atoms): 249 to 600 s each on 16 vCPUs (AMD EPYC, Intel Xeon).", "melt and quench of the insulator on the channel with PET-MAD, 10 runs (294 atoms): 1,033 to 1,606 s each on 16 vCPUs (AMD EPYC).", "r²SCAN relaxation of the stack in our DFT code, 10 runs (384 atoms): 572 to 1,933 s each on 16 vCPUs (AMD EPYC, Intel Xeon)."]}